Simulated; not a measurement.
{"material": "amorphous Sb₅₀As₁₉S₃₁", "nominal_atomic_percent": {"As": 19.0, "S": 31.0, "Sb": 50.0}, "how_its_cells_were_made": "A learned potential (a NEP) cooled 6 melts of about 100 atoms (starting temperature 1200 K) at 0.7 K/ps, under 0.3 GPa, and another, PET-MAD, annealed them. VASP, in r²SCAN+rVV10 without spin, then relaxed each glass's atoms and volume at 0 K. The melts were cooled under a load, which was chosen to bring six trial glasses near their measured densities. So fast a quench leaves more disorder than a real glass has, and the composition may really crystallise or unmix.", "cell": "Number 6 of 6. One cell's values scatter about the glass's.", "atoms_in_the_cell": {"As": 19, "S": 32, "Sb": 51}, "structure": {"method": "A learned potential's quench, last relaxed in r²SCAN+rVV10 by our DFT code.", "cubic_cell_side_angstrom": 14.125, "positions_angstrom": {"As": [[6.02, 7.42, 11.98], [11.09, 12.93, 3.66], [2.26, 13.45, 9.83], [5.77, 1.22, 4.95], [4.34, 11.62, 7.68], [13.11, 5.22, 8.6], [0.44, 6.99, 7.73], [1.94, 12.02, 4.85], [7.24, 9.61, 6.21], [9.24, 13.5, 11.74], [6.6, 5.53, 4.8], [4.11, 2.98, 5.41], [9.0, 13.8, 5.59], [8.02, 3.77, 3.7], [2.99, 6.46, 13.4], [3.81, 13.99, 7.97], [4.31, 11.61, 5.22], [5.63, 4.36, 6.79], [4.36, 4.11, 3.19]], "S": [[13.62, 1.09, 4.13], [9.93, 5.39, 12.02], [2.18, 3.01, 8.2], [13.47, 7.8, 12.14], [13.69, 4.35, 12.27], [11.27, 2.08, 13.09], [9.46, 4.28, 8.42], [7.12, 2.8, 11.55], [8.5, 6.41, 5.7], [8.77, 0.17, 1.79], [10.73, 9.89, 11.63], [7.64, 10.99, 3.38], [14.03, 11.42, 11.54], [13.44, 1.68, 9.67], [6.14, 4.72, 0.1], [0.44, 0.54, 12.75], [8.87, 7.88, 9.21], [10.52, 9.1, 1.04], [11.65, 12.54, 13.94], [0.53, 12.46, 1.72], [1.26, 9.11, 0.22], [11.14, 3.26, 5.84], [11.12, 6.2, 3.33], [13.26, 9.49, 3.26], [5.94, 0.09, 13.8], [3.43, 0.32, 3.02], [0.44, 4.35, 4.93], [3.98, 8.15, 6.76], [7.23, 0.83, 8.59], [3.97, 5.89, 9.56], [2.99, 2.55, 14.02], [4.18, 11.44, 1.71]], "Sb": [[2.2, 7.06, 3.47], [8.16, 1.15, 13.51], [11.2, 9.65, 6.43], [3.27, 5.66, 7.24], [4.23, 4.24, 12.67], [1.82, 6.61, 10.82], [9.71, 5.17, 1.55], [12.59, 3.26, 3.81], [1.81, 0.26, 6.16], [13.9, 6.78, 5.02], [6.17, 2.3, 2.45], [13.96, 2.89, 7.46], [11.01, 5.52, 6.94], [9.36, 1.21, 9.81], [6.54, 7.74, 8.04], [5.08, 9.05, 4.73], [7.86, 7.38, 1.78], [12.72, 10.09, 13.26], [8.77, 8.48, 13.28], [9.34, 11.91, 1.82], [1.73, 10.66, 7.23], [11.93, 7.06, 1.12], [10.2, 11.45, 8.46], [2.53, 9.35, 10.35], [1.08, 5.77, 1.1], [2.74, 13.34, 0.94], [1.53, 9.82, 2.63], [0.23, 12.91, 8.17], [12.55, 13.4, 11.84], [2.78, 10.53, 12.95], [2.11, 3.25, 2.08], [13.55, 2.51, 13.9], [5.5, 1.74, 10.13], [5.02, 13.4, 11.72], [8.29, 5.65, 10.16], [7.3, 10.93, 13.67], [13.19, 9.22, 8.47], [8.01, 2.22, 5.97], [5.14, 9.0, 13.87], [11.56, 3.65, 11.12], [12.9, 11.38, 4.85], [5.43, 9.28, 10.23], [8.95, 8.57, 4.36], [12.76, 14.06, 1.9], [11.62, 7.83, 10.53], [1.62, 1.9, 10.51], [10.86, 14.08, 7.5], [5.11, 6.39, 1.58], [5.56, 12.98, 3.19], [7.3, 11.81, 10.9], [7.57, 12.18, 7.37]]}}, "density": {"method": "The volume that VASP's r²SCAN+rVV10 gave after the learned potential's quench.", "known_error": "It was about 4% under the measured density in 32 chalcogenide glasses and films.", "g_per_cm3": 5.1}, "thermal_conductivity": {"method": "Calculated by the harmonic theory of Allen and Feldman, in r²SCAN+rVV10 without spin, by our plane-wave PAW DFT code. That relaxed the cell's atoms again at its volume, to 0.003 eV/Å, and found its force constants by perturbation theory, at 300 eV and Γ. They were interpolated to 4×4×4 wavevectors, with the long-ranged forces of the Born charges. A mode's diffusivity sums its couplings to the others by the heat flux, and we gave that sum's delta function a Gaussian's standard deviation of 0.43 meV, which is four spacings of the lower half of the modes. The modes have Bose–Einstein statistics, and the structure is frozen at every temperature. Anharmonicity, the long free paths of sound waves, any electrons' heat and a film's interfaces are left out.", "known_error": "It usually reads low, and it failed its check on changes. For about 35 chalcogenide glasses and films at room temperature, it gave a median of about 0.75 of the measured value, and 0.6 to 1.15 for eight in ten. Most bulk selenides read about 0.7, as did Ge₂Sb₂Te₅, the best-measured film, while one laboratory's films and two Te-rich glasses mostly read high. It followed the changes among bulk Ge–Ga–Se glasses, but among like tellurides it did worse than assuming none. Other temperatures are unchecked, and many such glasses soften or crystallise below 600 K.", "at_300_k_w_per_m_k": 0.187, "along_x_y_and_z_at_300_k_w_per_m_k": [0.185, 0.185, 0.192], "by_temperature_w_per_m_k": {"100 K": 0.165, "150 K": 0.177, "200 K": 0.183, "250 K": 0.186, "300 K": 0.187, "400 K": 0.189, "500 K": 0.19, "600 K": 0.19}}, "dielectric_response": {"method": "Perturbation theory in r²SCAN+rVV10 by our DFT code, on one shifted k-point, with the ions' part from the harmonic modes at Γ. One soft mode can dominate that part in a cell.", "known_error": "These weren't checked against measurements, and defect levels in a quenched cell's gap can inflate them. In 99 chalcogenide cells the electronic constant was a median 6% above that of a method in VASP, and the static one 9%. In this cell, the program warned that the k-points may be too few for this response.", "electronic_dielectric_constant": 17.7, "static_dielectric_constant": 46.6, "mean_born_charges_e": {"As": -0.65, "S": -2.73, "Sb": 1.96}}, "run_times": ["r²SCAN+rVV10 relaxation, perturbation theory with a field and Allen–Feldman sums in our DFT code (102 atoms): 865 s on 16 vCPUs (AMD EPYC)."]}